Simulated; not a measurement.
{"formula": "NiCrTe2", "space_group": "P2_1/c", "property": "relaxed structure and formation energy", "method": {"name": "r²SCAN+rVV10", "program": "dft", "known_error": "On layered crystals in our tests, it missed measured formation enthalpies by 0.08 eV per atom and volumes by 1.9% on average. Its competing phases and elements may have used any of our builds. Put on one zero, their energies agreed within 0.13 meV per atom in nine of ten, but about one magnetic run in fifty ended in another state."}, "notes": ["A learned potential took the relaxation's first steps, and DFT finished it. No distortion of lower symmetry was looked for, except any that an order of spins or orbitals brings, so the crystal may be unstable against one.", "The values with spin–orbit coupling rest on a further run, with no atom moved and the spins started along c. All the others leave it out.", "The hull is built from a list of measured and predicted phases of these elements, in the same method. Most of those were relaxed by a learned potential and then loosely by DFT, which in a few left the potential's cell as it was.", "In our tests the cohesive energies of 22 transition metals missed by 0.4 eV per atom on average, and a compound carries its elements' errors in proportion.", "A label such as Te1 counts that element's sites, in the structure's order.", "Our list of phases has no other structure of this formula, so none was compared.", "r²SCAN+rVV10 can give a metal moments that are too large, or that the real one lacks, and can choose the wrong order."], "caution": "Some of these results are doubtful; see the notes after them.", "structure": {"cell": {"a": 8.124, "b": 6.195, "c": 7.882, "beta": 116.54}, "sites": [["Ni", "4e", 0.1138, 0.1508, 0.0584], ["Cr", "4e", 0.0306, 0.5288, 0.8159], ["Te", "4e", 0.2177, 0.7586, 0.1468], ["Te", "4e", 0.3062, 0.236, 0.8945]], "relaxed_in": "r²SCAN+rVV10", "before_relaxation": {"source": "a calculated one from the Alexandria database", "space_group": "P2_1/c", "cell": {"a": 8.307, "b": 6.247, "c": 7.911, "beta": 116.38}, "sites": [["Ni", "4e", 0.1122, 0.1476, 0.0568], ["Cr", "4e", 0.0239, 0.5266, 0.8134], ["Te", "4e", 0.2104, 0.7475, 0.1421], ["Te", "4e", 0.2977, 0.2465, 0.8936]]}}, "values": {"formation_energy_eV_per_atom": -0.263, "energy_above_hull_meV_per_atom": 74, "cohesive_energy_eV_per_atom": 3.68, "band_gap_eV": 0.0, "states_at_fermi_level_per_eV_per_atom": 0.28, "unenhanced_sommerfeld_coefficient_mJ_per_K2_per_mol_of_atoms": 0.65, "density_g_per_cm3": 6.85, "volume_Å3_per_atom": 22.18, "magnetic_order": "antiferromagnetic", "kind_of_order_is_decided_in_this_method": true, "net_moment_μB_per_formula_unit": 0.0, "formation_energy_with_spin_orbit_eV_per_atom": -0.257, "band_gap_with_spin_orbit_eV": 0.0, "states_at_fermi_level_with_spin_orbit_per_eV_per_atom": 0.3, "dimensions_of_bonding": 2, "is_polar": false, "nearest_neighbours_Å": {"Ni–Te": 2.49, "Ni–Cr": 2.65}, "neighbours": {"Ni": "4 Te at 2.49 to 2.56 Å, 1 Ni at 2.50 Å and 4 Cr at 2.65 to 2.90 Å", "Cr": "4 Ni at 2.65 to 2.90 Å, 5 Te (1 at 2.73, 2 at 2.76 and 2 at 2.80 Å) and 3 Cr (1 at 3.18 and 2 at 3.23 Å)", "Te1": "2 Ni at 2.51 and 2.56 Å and 3 Cr (2 at 2.76 and 1 at 2.80 Å)", "Te2": "2 Ni at 2.49 and 2.50 Å and 2 Cr at 2.73 and 2.80 Å"}, "lowest_mixture_of_other_formulas": [{"formula": "Cr2Te3", "space_group": "P-31c", "share_of_atoms": 0.625, "formation_energy_eV_per_atom": -0.454, "structure_is_from": "the Materials Project"}, {"formula": "Ni3Te2", "space_group": "R32", "share_of_atoms": 0.312, "formation_energy_eV_per_atom": -0.168, "structure_is_by_analogy": true}, {"formula": "Ni", "share_of_atoms": 0.062}], "energy_above_that_mixture_meV_per_atom": 74}, "notes_on_the_results": {"notes": ["The states at the Fermi level are averaged over about 0.1 eV. Its bands overlap so little that this average may be what gives it most of them, so they and the Sommerfeld coefficient are only rough.", "Through its 4 Te, Ni shares edges with 1 Ni and 4 Cr, and corners with 2 Ni (Ni–Te–Ni 112°) and 2 Cr. Through its 5 Te, Cr shares edges with 4 Ni and 3 Cr, and corners with 2 Ni and 2 Cr (Cr–Te–Cr 121°).", "The strongest bonds, judged by their lengths, form layers, and the shortest contact between those is Te–Te at 3.94 Å.", "The formation energy is relative to ferromagnetic fcc Ni, antiferromagnetic bcc Cr and trigonal Te.", "The Ni₃Te₂ in the mixture lies 9 meV per atom below a measured form, which is in space group P2_1/m (COD 1533591).", "Against the structure on which the magnetic orders were first compared, the lowest one's relaxation strains the crystal by up to 3.1% and shifts atoms by up to 0.09 Å.", "It has no gap, as the valence and conduction bands overlap, by at least 0.12 eV.", "With spin–orbit coupling it has no gap, as the valence and conduction bands overlap by at least 0.12 eV. Without it there is none, as they overlap by at least 0.12 eV. The two overlaps come from different k-points, so a change in them needn't all be the coupling's."]}, "run_times": {"relaxation_and_ground_state": ["The learned potential PET-OMat, first guess at the structure, which DFT may not use (16 atoms): 9 s on 4 vCPUs (AMD EPYC).", "r²SCAN+rVV10 single point (16 atoms, 30 k-points, spin-polarised): 6.0 min on 4 vCPUs (Intel Xeon Platinum 8124M).", "r²SCAN+rVV10 relaxation, 8 runs (spin-polarised): from 49 s (16 atoms, 256 k-points, 2 steps) to 2.1 min (32 atoms, 128 k-points, 2 steps) on 16 vCPUs, summing to 11 min.", "r²SCAN+rVV10 single point, 48 runs (spin-polarised, light settings): from 61 s to 6.0 min (both of those: 16 atoms, 120 k-points) on 4 vCPUs, summing to 2.0 h.", "r²SCAN+rVV10 single point, 3 runs (spin-polarised, light settings): from 4 s (32 atoms, 60 k-points) to 4 s (16 atoms, 120 k-points) on one H100 GPU, summing to 12 s.", "r²SCAN+rVV10 single point (16 atoms, 120 k-points, spin-polarised, light settings): 65 s on 16 vCPUs (Intel Xeon Platinum 8488C).", "r²SCAN+rVV10 single point with band energies (16 atoms, 256 k-points, bands at 216 k-points, spin-polarised): 89 s on 16 vCPUs (AMD EPYC).", "r²SCAN+rVV10 single point with band energies (16 atoms, 256 k-points, bands at 32 k-points, spin-polarised): 3.2 min on 4 vCPUs (AMD EPYC 9R45).", "r²SCAN+rVV10 single point with density of states (16 atoms, 75 k-points, 600-point k-mesh for the density of states, spin-polarised): 62 s on 16 vCPUs (AMD EPYC).", "r²SCAN+rVV10+SOC single point with density of states (16 atoms, 75 k-points, 600-point k-mesh for the density of states): 3.1 min on 16 vCPUs (AMD EPYC).", "r²SCAN+rVV10+SOC single point with band energies (16 atoms, 75 k-points, bands at 14 k-points): 3.1 min on 4 vCPUs (AMD EPYC 9R45).", "Together these used 13 vCPU-hours and 12 s of an H100."]}}